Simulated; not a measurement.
{"formula": "Ba2Ir3O10", "space_group": "C2/m", "property": "surface energy and work function", "of": {"face": "(1 0 0)", "termination": "half a plane of O, with O at 0.35 Å beneath it as cut"}, "method": {"name": "r²SCAN on a slab", "program": "dft", "known_error": "In our r²SCAN tests on four faces of Fe and Ni, work functions were 0.25 to 1.0 eV too low, and Fe's mean surface energy matched measurement; other magnets' are untested."}, "notes": ["The slab was started in the crystal's magnetic order, and no other was tried at the face.", "The surface stress is rough: in our test on one face of a metal, it went from 0.8 to 1.9 N/m with the mesh and the thickness.", "The moments are sizes, for each element's outermost atoms, however deep those lie. Each is within a sphere whose radius is about 0.4 of its atom's shortest bond, so a change in that bond at the face changes the value by that alone.", "The cut leaves half of one plane on each side, and a face that ends in a whole plane can have very different values.", "The cut breaks 30.2 Ba–O (2.83 to 3.04 Å) and 4.3 Ir–O (2.04 to 2.05 Å) bonds per nm², for the two new faces together.", "The slab is bare and stoichiometric. A learned potential (PET-OMat) chose its cut and starting positions, from which r²SCAN relaxed it, with its middle held. A reconstruction may have been missed, and no other thickness was tried.", "The values leave out spin–orbit coupling.", "The remaining notes are on the crystal's structure and ground state.", "Without a U, r²SCAN can turn an insulating oxide or halide with moments into a metal.", "The magnetic orders were compared without spin–orbit coupling, which is strong on Ir, and can change which is lowest.", "r²SCAN can give a metal moments that are too large, or that the real one lacks, and can choose the wrong order."], "caution": "Some of these results are doubtful; see the notes after them.", "values": {"surface_energy_J_per_m2": 0.87, "work_function_eV": 4.67, "tensile_surface_stress_averaged_over_directions_N_per_m": -0.1, "outer_atoms_move_out_from_slab_middle_A": {"O": -0.2}, "moment_within_spheres_of_topmost_atoms_μB": {"O": 0.45, "Ir": 0.73}, "their_moment_within_spheres_in_the_crystal_μB": {"O": 0.0, "Ir": 0.61}}, "structure": {"cell": {"a": 18.256, "b": 6.082, "c": 7.629, "beta": 112.65}, "sites": [["Ba", "4i", 0.114, 0, 0.7195], ["Ba", "4i", 0.2154, 0, 0.3035], ["Ir", "4g", 0, 0.2474, 0], ["Ir", "4i", 0.3226, 0, 0.9846], ["Ir", "4i", 0.4211, 0, 0.5332], ["O", "4e", 0.25, 0.25, 0], ["O", "4h", 0, 0.295, 0.5], ["O", "4i", 0.022, 0, 0.1752], ["O", "4i", 0.2707, 0, 0.7288], ["O", "4i", 0.3675, 0, 0.2613], ["O", "4i", 0.4754, 0, 0.816], ["O", "8j", 0.1087, 0.2555, 0.017], ["O", "8j", 0.1428, 0.2703, 0.4574]], "relaxed_in": "r²SCAN", "starting_structure": "a calculated one from the Alexandria database", "slab": {"atoms": 120, "thickness_A": 16.8, "surface_cell": {"a": 9.76, "b": 9.76, "gamma": 102.9}}}, "ground_state": {"method": "r²SCAN", "program": "dft", "energy_above_hull_meV_per_atom": 28, "magnetic_order": "antiferromagnetic"}, "notes_on_the_results": {"notes": ["Relaxing moves O atoms by up to 1.1 Å, so the values are of a face that has rearranged, and may no longer end as it was cut.", "The slab has a gap of 0.19 eV, at whose middle the Fermi level is taken.", "The remaining notes are on the crystal's structure and ground state.", "In its magnetic order, a distortion shifts atoms by up to 0.01 Å, which is averaged out in the structure that is given.", "Spin–orbit coupling takes the ground state's density of states at the Fermi level from 0.17 to 0.29 per eV per atom."]}, "run_times": {"this_property": ["The learned potential PET-OMat, first guess at the structure, which DFT may not use (60 atoms): 17 s on 4 vCPUs (AMD EPYC).", "The learned potential PET-OMat, screening and relaxations of candidate slabs, 6 runs: from 7 s (at most 96 atoms) to 13 min (at most 160 atoms, 8 faces) on 16 vCPUs, summing to 28 min.", "r²SCAN relaxation in a fixed cell, 5 runs (120 atoms, spin-polarised, cell with vacuum): from 8.4 min (12 k-points, 9 steps) to 21 min (12 k-points, 13 steps) on 16 vCPUs (AMD EPYC), summing to 79 min.", "r²SCAN single point, 8 runs (spin-polarised): from 6.0 min (60 atoms, 288 k-points) to 21 min (120 atoms, 30 k-points, cell with vacuum) on 16 vCPUs (AMD EPYC), summing to 1.7 h.", "r²SCAN single point with band energies (120 atoms, 36 k-points, bands at 14 k-points, spin-polarised, cell with vacuum): 19 min on 16 vCPUs (AMD EPYC).", "Together these used 61 vCPU-hours.", "These runs were for 5 cuts of its faces together."]}}